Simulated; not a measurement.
{"formula": "Sr2AuN", "space_group": "R3m", "property": "band gap under pressure", "method": {"name": "r²SCAN, from cells of slightly less and more volume with the shape and atoms relaxed, at 0 K", "program": "dft", "known_error": "In our tests of r²SCAN on nine mostly stiff crystals without moments, the gap's dE/d ln V was on average 1.0 eV from the measured one and its dE/dP 7 meV per GPa, though a soft crystal's error per GPa can be many times that."}, "notes": ["The slopes leave out spin–orbit coupling, which can change them."], "caution": "The crystal's structure or ground state is in some doubt; see the notes after the results.", "values": {"gap_slope_with_pressure_meV_per_GPa": -24.4, "gap_slope_with_log_volume_eV": 1.17, "least_direct_gap_slope_with_log_volume_eV": 1.0, "hydrostatic_bulk_modulus_GPa": 48.0}, "structure": {"cell": {"a": 3.865, "c": 22.417}, "sites": [["Sr", "3a", 0, 0, 0], ["Sr", "3a", 0, 0, 0.212], ["Au", "3a", 0, 0, 0.439], ["N", "3a", 0, 0, 0.6055]], "relaxed_in": "r²SCAN", "starting_structure": "a calculated one from the Alexandria database"}, "ground_state": {"method": "r²SCAN", "program": "dft", "energy_above_hull_meV_per_atom": 15, "band_gap_eV": 0.81, "band_gap_with_spin_orbit_eV": 0.73, "magnetic_order": "none"}, "notes_on_the_results": {"notes": ["With 2% less and more volume (steps of 0.02 in ln V), and the shape and atoms relaxed, the pressure changes by +1.00 and −0.92 GPa, which is a bulk modulus of 48.0 GPa. Each 1% of volume changes a by 0.35% and c by 0.30%.", "The r²SCAN gap changes by −22 meV when squeezed and by +25 meV when stretched, so dE/d ln V is 1.17 eV and dE/dP is −24.4 meV per GPa.", "The least direct gap changes by −19 meV when squeezed and by +21 meV when stretched, so its dE/d ln V is 1.00 eV and its dE/dP is −20.9 meV per GPa.", "The remaining notes are on the crystal's structure and ground state.", "Another structure of this formula, a measured one (COD 1510242) in space group Cmcm, lies 12 meV per atom below the crystal.", "At its size, the gap in r²SCAN is typically 20 to 40% too narrow, by our tests, and can be under half the real one."]}, "run_times": {"this_property": ["r²SCAN relaxation in a fixed cell, 5 runs (4 atoms, 400 k-points): from 6 s (1 step) to 15 s (3 steps) on 4 vCPUs (AMD EPYC), summing to 54 s.", "r²SCAN single point with band energies, 3 runs (4 atoms, 256 k-points, bands at 48 k-points): 5 to 11 s each on 4 vCPUs, summing to 27 s.", "Together these used 5.4 vCPU-minutes."]}}